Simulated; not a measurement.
{"formula": "CdSb", "space_group": "Pbca", "property": "orbital make-up of the electronic states", "method": {"name": "r²SCAN+rVV10, with Löwdin's projections of the states", "program": "our DFT code", "known_error": "In our tests on 61 crystals, our DFT code and VASP agreed within 0.05 eV on a centre and 1 point on a share nine times in ten, but another choice of orbitals often changes a share by 10 to 60% of itself, and typically moves a centre by 0.1 eV, or by 0.3 for an early metal's d and 0.7 for a metal's p."}, "notes": ["Our DFT code projects the states on free atoms' orbitals, made orthogonal by Löwdin's method, and our own script averages over energy, so counts and shares are approximate.", "A shell's centre is the mean energy of the middle 80% of its filled states, over all its element's atoms, and its marks are the means around their 10% and 90% points. Its count includes its share of the bonds, so a formally empty shell has one too.", "In our tests against measurement (in arXiv:1505.05245 and arXiv:2007.11150), r²SCAN put the d states of Zn and Cd 1.6 to 3.2 eV too high.", "Energies are from the valence-band top, and states are counted down to −17 eV. A shell may have gaps between its marks, so its centre is a mean and needn't be a level. Weight in a distant band can pull a mark far out, and the centre too.", "The shares of the highest filled and the lowest empty state are means over any states that are degenerate with them. Those within 0.3 eV can differ, since a flatter band nearby can outweigh that state.", "These states are calculated without spin–orbit coupling, which would split Sb 5p."], "caution": "Some of these results are doubtful; see the notes after them.", "values": {"filled_shells": {"Cd 4d": {"electrons_per_atom": 10.0, "centre_eV": -9.2, "lower_mark_eV": -9.6, "upper_mark_eV": -8.7}, "Sb 5s": {"electrons_per_atom": 1.8, "centre_eV": -9.47, "lower_mark_eV": -11.1, "upper_mark_eV": -5.3}, "Sb 5p": {"electrons_per_atom": 4.1, "centre_eV": -2.69, "lower_mark_eV": -6.2, "upper_mark_eV": -1.0}}, "shares_within_0.3_eV_of_the_valence_band_top_percent": {"Sb 5p": 85, "Cd 4d": 3, "Sb 5s": 1, "the rest": 11}, "shares_within_0.3_eV_of_the_conduction_band_bottom_percent": {"Sb 5p": 35, "Sb 5s": 17, "Cd 4d": 1, "the rest": 48}, "shares_of_the_highest_filled_state_percent": {"Sb 5p": 89, "Cd 4d": 3, "the rest": 8}, "shares_of_the_lowest_empty_state_percent": {"Sb 5p": 29, "Sb 5s": 18, "Cd 4d": 1, "the rest": 53}}, "structure": {"cell": {"a": 6.496, "b": 8.281, "c": 8.575}, "sites": [["Cd", "8c", 0.0454, 0.1203, 0.1331], ["Sb", "8c", 0.1395, 0.5741, 0.8965]], "relaxed_in": "r²SCAN+rVV10", "starting_structure": "a measured one from the Crystallography Open Database"}, "ground_state": {"method": "r²SCAN+rVV10", "program": "our DFT code", "energy_above_hull_meV_per_atom": 0, "magnetic_order": "none"}, "notes_on_the_results": {"notes": ["The rest of the states lies in shells that aren't named, such as most elements' outer s, or in no orbital, as between the atoms. At the conduction-band bottom it is so large that the named shells are a poor description. Most metals' empty p shells aren't projected on, so their neighbours' counts and shares take in part of that weight.", "The remaining notes are on the crystal's structure and ground state.", "In r²SCAN+rVV10, a gap as narrow as this crystal's is often half the real one, or less."]}, "run_times": {"this_property": ["Our DFT code, r²SCAN+rVV10 single point with density of states (16 atoms, 80 k-points, 441-point k-mesh for the density of states): 45 s on 16 vCPUs (AMD EPYC)."]}}